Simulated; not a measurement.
{"formula": "CaNbRh2", "space_group": "P4/mmm", "property": "relaxed structure and formation energy", "method": {"name": "r²SCAN", "program": "dft", "known_error": "On alloys and other crystals with few anions or none in our tests, it missed measured formation enthalpies by 0.05 eV per atom and volumes by 1.5% on average. Its competing phases and elements may have used any of our builds. Put on one zero, their energies agreed within 0.13 meV per atom in nine of ten, but about one magnetic run in fifty ended in another state."}, "notes": ["A learned potential took the relaxation's first steps, and DFT finished it. No distortion of lower symmetry was looked for, except any that an order of spins or orbitals brings, so the crystal may be unstable against one.", "The hull is built from a list of measured and predicted phases of these elements, in the same method. Most of those were relaxed by a learned potential and then loosely by DFT, which in a few left the potential's cell as it was.", "In our tests the cohesive energies of 22 transition metals missed by 0.4 eV per atom on average, and a compound carries its elements' errors in proportion.", "The states at the Fermi level are averaged over about 0.1 eV.", "The formation energy is relative to fcc Ca, bcc Nb and fcc Rh.", "Our list of phases has no other structure of this formula, so none was compared."], "values": {"formation_energy_eV_per_atom": -0.45, "energy_above_hull_meV_per_atom": 0, "cohesive_energy_eV_per_atom": 5.3, "band_gap_eV": 0.0, "states_at_fermi_level_per_eV_per_atom": 0.8, "unenhanced_sommerfeld_coefficient_mJ_per_K2_per_mol_of_atoms": 1.89, "density_g_per_cm3": 7.65, "volume_Å3_per_atom": 18.39, "magnetic_order": "none", "dimensions_of_bonding": 3, "is_polar": false, "nearest_neighbours_Å": {"Nb–Rh": 2.67, "Ca–Rh": 3.14}, "neighbours": {"Ca": "8 Rh at 3.14 Å and 4 Ca at 3.17 Å [cuboctahedron]", "Nb": "8 Rh at 2.67 Å and 4 Nb at 3.17 Å", "Rh": "4 Nb at 2.67 Å, 5 Rh (1 at 2.90 and 4 at 3.17 Å) and 4 Ca at 3.14 Å"}, "shortest_distances_of_other_pairs_Å": {"Ca–Nb": 3.65}, "lowest_mixture_of_other_formulas": [{"formula": "Ca5Rh2", "space_group": "C2/c", "share_of_atoms": 0.35, "formation_energy_eV_per_atom": -0.333, "structure_is_from": "Alexandria"}, {"formula": "NbRh", "space_group": "P4/mmm", "share_of_atoms": 0.35, "formation_energy_eV_per_atom": -0.452, "structure_is_from": "the Materials Project"}, {"formula": "NbRh3", "space_group": "P6_3/mmc", "share_of_atoms": 0.3, "formation_energy_eV_per_atom": -0.582, "structure_is_from": "the Materials Project"}], "energy_above_that_mixture_meV_per_atom": 0}, "structure": {"cell": {"a": 3.173, "c": 7.303}, "sites": [["Ca", "1a", 0, 0, 0], ["Nb", "1b", 0, 0, 0.5], ["Rh", "2h", 0.5, 0.5, 0.3016]], "relaxed_in": "r²SCAN", "before_relaxation": {"source": "a calculated one from the Alexandria database", "space_group": "P4/mmm", "cell": {"a": 3.208, "c": 7.276}, "sites": [["Ca", "1a", 0, 0, 0], ["Nb", "1b", 0, 0, 0.5], ["Rh", "2h", 0.5, 0.5, 0.2984]]}}, "notes_on_the_results": {"notes": ["The relaxed crystal is itself among the listed phases, one built by analogy with a form of CaCeRh₂.", "No lower state came from starting with parallel or opposed spins."]}, "run_times": {"relaxation_and_ground_state": ["The learned potential PET-MAD, first guess at the structure, which DFT may not use (4 atoms): 10 s on 4 vCPUs (Intel Xeon).", "r²SCAN single point, 16 runs: from 6 s (4 atoms, 432 k-points, light settings) to 20 s (8 atoms, 256 k-points, spin-polarised, light settings) on 4 vCPUs, summing to 3.1 min.", "r²SCAN relaxation (4 atoms, 512 k-points, 5 steps): 13 s on 4 vCPUs (AMD EPYC).", "r²SCAN relaxation (4 atoms, 2,890 k-points, 5 steps): 10 s on 16 vCPUs (AMD EPYC).", "r²SCAN single point with band energies (4 atoms, 576 k-points, bands at 270 k-points): 15 s on 4 vCPUs (AMD EPYC).", "Together these used 17 vCPU-minutes."]}}